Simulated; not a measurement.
{"formula": "La3Co2Ge3", "space_group": "Cmcm", "property": "relaxed structure and formation energy", "method": {"name": "r²SCAN", "program": "dft", "known_error": "On magnetic metals in our tests, it missed measured formation enthalpies by 0.08 eV per atom and volumes by 2% on average. Its competing phases and elements may have used any of our builds. Put on one zero, their energies agreed within 0.13 meV per atom in nine of ten, but about one magnetic run in fifty ended in another state."}, "notes": ["The hull is built from a list of measured and predicted phases of these elements, in the same method. Most of those were relaxed by a learned potential and then loosely by DFT, which in a few left the potential's cell as it was.", "In our tests the cohesive energies of 22 transition metals missed by 0.4 eV per atom on average, and a compound carries its elements' errors in proportion.", "The states at the Fermi level are averaged over about 0.1 eV.", "A label such as La1 counts that element's sites, in the structure's order.", "The formation energy is relative to double hcp La, ferromagnetic fcc Co (lower in r²SCAN than its usual form) and diamond Ge.", "Our list of phases has no other structure of this formula, so none was compared.", "r²SCAN puts the magnetic metals Cr, Fe and Co too low in energy beside many of their compounds, so one that has been made can seem unstable, most of all where that element is among its competing phases. In our tests, the formation energies of CoSb, Co₂P, Zr₂Co, HfCo₂, FeGe, FeSi and Cr₃Si lay about 0.1 to 0.2 eV per atom above measured ones, but those of Pt's alloys with Cr or Fe (CrPt₃, FePt, FePt₃ and Fe₃Pt) lay about as far below.", "r²SCAN can give a metal moments that are too large, or that the real one lacks, and can choose the wrong order."], "caution": "Some of these results are doubtful; see the notes after them.", "structure": {"cell": {"a": 4.275, "b": 11.652, "c": 14.547}, "sites": [["La", "4c", 0, 0.1341, 0.25], ["La", "8f", 0, 0.4182, 0.1076], ["Co", "8f", 0, 0.272, 0.5828], ["Ge", "4c", 0, 0.8265, 0.25], ["Ge", "8f", 0, 0.1391, 0.045]], "relaxed_in": "r²SCAN", "before_relaxation": {"source": "a guess, made by putting other elements into another crystal's structure, and relaxing or resizing it with learned potentials", "space_group": "Cmcm", "cell": {"a": 4.22, "b": 11.566, "c": 14.743}, "sites": [["La", "4c", 0, 0.1409, 0.25], ["La", "8f", 0, 0.4176, 0.1054], ["Co", "8f", 0, 0.2725, 0.5873], ["Ge", "4c", 0, 0.8324, 0.25], ["Ge", "8f", 0, 0.1424, 0.0453]]}}, "values": {"formation_energy_eV_per_atom": -0.614, "energy_above_hull_meV_per_atom": 98, "cohesive_energy_eV_per_atom": 4.72, "band_gap_eV": 0.0, "states_at_fermi_level_per_eV_per_atom": 0.42, "unenhanced_sommerfeld_coefficient_mJ_per_K2_per_mol_of_atoms": 0.98, "density_g_per_cm3": 6.9, "volume_Å3_per_atom": 22.64, "magnetic_order": "antiferromagnetic", "kind_of_order_is_decided_in_this_method": true, "net_moment_μB_per_formula_unit": 0.0, "dimensions_of_bonding": 3, "is_polar": false, "nearest_neighbours_Å": {"Co–Ge": 2.42, "La–Ge": 2.98, "La–Co": 3.1}, "neighbours": {"La1": "5 Ge (2 at 2.98, 2 at 3.10 and 1 at 3.58 Å), 4 Co at 3.42 Å and 6 La (4 at 3.90 and 2 at 3.91 Å)", "La2": "4 Co (2 at 3.10, 1 at 3.25 and 1 at 3.63 Å), 7 Ge at 3.15 to 3.47 Å and 4 La (1 at 3.66, 2 at 3.90 and 1 at 3.91 Å)", "Co": "4 Ge (1 at 2.42, 2 at 2.44 and 1 at 2.69 Å), 6 La at 3.10 to 3.63 Å and 2 Co at 3.26 Å", "Ge1": "2 Co at 2.69 Å (129° apart) and 7 La (2 at 3.10, 4 at 3.16 and 1 at 3.58 Å)", "Ge2": "3 Co (1 at 2.42 and 2 at 2.44 Å) and 6 La at 2.98 to 3.47 Å"}, "shortest_distances_of_other_pairs_Å": {"Ge–Ge": 3.5}, "lowest_mixture_of_other_formulas": [{"formula": "La4Ge3", "space_group": "I-43d", "share_of_atoms": 0.525, "formation_energy_eV_per_atom": -0.974, "structure_is_by_analogy": true}, {"formula": "LaCo2Ge2", "space_group": "I4/mmm", "share_of_atoms": 0.375, "formation_energy_eV_per_atom": -0.537, "structure_is_from": "the Materials Project"}, {"formula": "Co", "share_of_atoms": 0.1}], "energy_above_that_mixture_meV_per_atom": 98}, "notes_on_the_results": {"notes": ["DFT reaches this structure both by itself and after a learned potential has taken the relaxation's first steps. No distortion of lower symmetry was looked for, except any that an order of spins or orbitals brings, so the crystal may be unstable against one.", "The relaxed crystal is itself among the listed phases, one built by analogy with a form of Tb₃Co₂Ge₃.", "A non-collinear magnetic order, of which none was calculated, is likely to be lower.", "In its magnetic order, a distortion strains the crystal by up to 0.2% and shifts atoms by up to 0.07 Å, which is averaged out in the structure that is given."]}, "run_times": {"relaxation_and_ground_state": ["The learned potential PET-OMat, first guess at the structure, which DFT may not use (16 atoms): 13 s on 4 vCPUs (AMD EPYC).", "r²SCAN single point, 3 runs (16 atoms): from 19 s (24 k-points, spin-polarised) to 36 s (96 k-points, light settings) on 4 vCPUs (AMD EPYC), summing to 77 s.", "r²SCAN single point, 16 runs (spin-polarised): from 11 s (16 atoms, 96 k-points, light settings) to 62 s (32 atoms, 144 k-points) on 16 vCPUs, summing to 8.0 min.", "r²SCAN relaxation, 4 runs (spin-polarised): from 22 s (16 atoms, 48 k-points, 4 steps) to 89 s (32 atoms, 60 k-points, 7 steps) on 16 vCPUs (AMD EPYC), summing to 3.8 min.", "r²SCAN single point with band energies (32 atoms, 144 k-points, bands at 124 k-points, spin-polarised): 4.9 min on 16 vCPUs (AMD EPYC).", "Together these used 4.6 vCPU-hours."]}}